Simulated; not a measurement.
{"formula": "MgNiZn11", "space_group": "C2/m", "property": "relaxed structure and formation energy", "method": {"name": "r²SCAN", "program": "dft", "known_error": "On alloys and other crystals with few anions or none in our tests, it missed measured formation enthalpies by 0.05 eV per atom and volumes by 1.5% on average. Its competing phases and elements may have used any of our builds. Put on one zero, their energies agreed within 0.13 meV per atom in nine of ten, but about one magnetic run in fifty ended in another state."}, "notes": ["A learned potential took the relaxation's first steps, and DFT finished it. No distortion of lower symmetry was looked for, except any that an order of spins or orbitals brings, so the crystal may be unstable against one.", "The hull is built from a list of measured and predicted phases of these elements, in the same method. Most of those were relaxed by a learned potential and then loosely by DFT, which in a few left the potential's cell as it was.", "In our tests the cohesive energies of 22 transition metals missed by 0.4 eV per atom on average, and a compound carries its elements' errors in proportion.", "The states at the Fermi level are averaged over about 0.1 eV.", "A label such as Zn1 counts that element's sites, in the structure's order.", "The formation energy is relative to hcp Mg, ferromagnetic fcc Ni and hcp Zn.", "Our list of phases has no other structure of this formula, so none was compared."], "values": {"formation_energy_eV_per_atom": -0.075, "energy_above_hull_meV_per_atom": 50, "cohesive_energy_eV_per_atom": 1.81, "band_gap_eV": 0.0, "states_at_fermi_level_per_eV_per_atom": 0.32, "unenhanced_sommerfeld_coefficient_mJ_per_K2_per_mol_of_atoms": 0.75, "density_g_per_cm3": 7.09, "volume_Å3_per_atom": 14.46, "magnetic_order": "none", "dimensions_of_bonding": 3, "is_polar": false, "nearest_neighbours_Å": {"Ni–Zn": 2.48, "Zn–Zn": 2.51, "Mg–Zn": 3.01}, "neighbours": {"Mg": "18 Zn at 3.01 to 3.34 Å and 2 Ni at 3.27 Å", "Ni": "10 Zn (4 at 2.48, 2 at 2.51 and 4 at 2.56 Å) and 2 Mg at 3.27 Å [icosahedron]", "Zn1": "2 Ni at 2.51 Å, 8 Zn (4 at 2.51 and 4 at 2.65 Å) and 2 Mg at 3.29 Å [icosahedron]", "Zn2": "10 Zn at 2.51 to 2.71 Å and 2 Mg at 3.34 Å [icosahedron]", "Zn3": "1 Ni at 2.48 Å, 9 Zn at 2.51 to 2.87 Å and 2 Mg at 3.09 and 3.18 Å [distorted icosahedron]", "Zn4": "1 Ni at 2.56 Å, 12 Zn at 2.63 to 3.20 Å and 1 Mg at 3.01 Å"}, "lowest_mixture_of_other_formulas": [{"formula": "Mg2Zn11", "space_group": "Pm-3", "share_of_atoms": 0.5, "formation_energy_eV_per_atom": -0.084, "structure_is_from": "the Materials Project"}, {"formula": "Ni2Zn11", "space_group": "I-43m", "share_of_atoms": 0.5, "formation_energy_eV_per_atom": -0.168, "structure_is_from": "the Materials Project"}], "energy_above_that_mixture_meV_per_atom": 50}, "structure": {"cell": {"a": 5.025, "b": 12.363, "c": 6.536, "beta": 112.16}, "sites": [["Mg", "2a", 0, 0, 0], ["Ni", "2c", 0, 0, 0.5], ["Zn", "2d", 0, 0.5, 0.5], ["Zn", "4e", 0.25, 0.25, 0], ["Zn", "8j", 0.118, 0.3929, 0.2184], ["Zn", "8j", 0.162, 0.1706, 0.3557]], "relaxed_in": "r²SCAN", "before_relaxation": {"source": "a calculated one from the Alexandria database", "space_group": "C2/m", "cell": {"a": 5.178, "b": 12.687, "c": 6.488, "beta": 111.37}, "sites": [["Mg", "2a", 0, 0, 0], ["Ni", "2c", 0, 0, 0.5], ["Zn", "2d", 0, 0.5, 0.5], ["Zn", "4e", 0.25, 0.25, 0], ["Zn", "8j", 0.1204, 0.3937, 0.2158], ["Zn", "8j", 0.1591, 0.1697, 0.3561]]}}, "notes_on_the_results": {"notes": ["No lower state came from starting with parallel or opposed spins."]}, "run_times": {"relaxation_and_ground_state": ["The learned potential PET-OMat, first guess at the structure, which DFT may not use (13 atoms): 13 s on 4 vCPUs (AMD EPYC).", "r²SCAN single point, 2 runs (13 atoms): 27 s (192 k-points, light settings) and 28 s (48 k-points, spin-polarised) on 4 vCPUs (Intel Xeon).", "r²SCAN single point, 8 runs: from 6 s (13 atoms, 192 k-points, spin-polarised, light settings) to 23 s (26 atoms, 96 k-points, spin-polarised, light settings) on 16 vCPUs, summing to 2.0 min.", "r²SCAN relaxation, 2 runs (13 atoms, 5 steps): 14 s (240 k-points) and 28 s (480 k-points) on 16 vCPUs.", "r²SCAN single point with band energies (13 atoms, 288 k-points, bands at 338 k-points): 18 s on 16 vCPUs (AMD EPYC).", "Together these used 52 vCPU-minutes."]}}